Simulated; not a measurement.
{"reaction": "In(NEtMe)3 → In(NHMe)(NEtMe)2 + C2H4", "what": "Loss of an alkene from NEtMe in tris(ethylmethylamido)indium, in the gas", "ligands": {"NEtMe": "ethylmethylamido", "NHMe": "methylamido"}, "about": "Each species is calculated as one uncharged molecule in vacuum, in its lowest form found, whatever its form in a real solid, liquid or vapour. Molecules are chosen to fill series, and some have never been made.", "series": ["Loss of an alkene from NEtMe in M(NEtMe)3, in the gas", "Loss of an alkene from X in InX3, in the gas", "Loss of an alkene from NEtMe in In(NEtMe)Z2, in the gas"], "method": {"program": "The DFT code, in Gaussian basis sets, with all electrons and scalar relativity (X2C).", "structures": "Shapes, conformers and spins were searched with the learned potential OrbMol-v2. The lowest few of each spin were then relaxed in PBE0-D3(BJ), which also gave the harmonic vibrations. That used x2c-TZVPPall on C and H, and the energies' basis on other atoms.", "energies": "Single points on those structures, each with a search for lower electronic states, in x2c-TZVPPall (quadruple zeta from K on) with added diffuse functions, and with no counterpoise correction. Open shells are unrestricted, and so is a singlet where that lowers it. Each species has the spin that is lowest in ωB97M-V, which is the main method. ωB97M(2) is a double hybrid.", "CCSD(T)": "On restricted Hartree–Fock orbitals, in x2c-TZVPPall, plus MP2's change on going to x2c-QZVPPall with added diffuse functions. Hf to Hg instead have cc-pwCVTZ-PP and cc-pwCVQZ-PP, with core potentials. The valence is correlated, with any shells just under it, and the rest is frozen. It isn't extrapolated to a complete basis.", "thermal_terms": "An ideal gas at 1 bar, of rigid rotors with PBE0-D3(BJ)'s unscaled harmonic vibrations. The entropy of modes under about 100 cm⁻¹ is damped by Grimme's formula. Only one conformer counts, so entropies and free energies of floppy molecules are rough. All the methods share these terms, and the spin–orbit shift.", "charges_and_bond_orders": "Intrinsic charges and spin populations come from the DFT code's own form of intrinsic atomic orbitals, and bond orders are Wiberg–Mayer indices in similar orbitals.", "spin_orbit_coupling": "Its shift is that of self-consistent two-component PBE0, in a triple-zeta basis with spin–orbit core potentials on heavy atoms. A light degenerate radical has its first-order lowering instead, and a free F, Cl or Br atom has its hydride's shift plus that lowering (an atom's from the DFT code's built-in PBE atom)."}, "check_against_measurements": "This kind of step is unchecked, as the check had no such case. On 16 measured enthalpies of reductive elimination (of H2, CH4, SiH4 or a halogen, mostly from groups 13 and 14), ωB97M-V is off by a mean of 11 kJ/mol (3.7%), and passes the marks that were set beforehand.", "check_of_the_search": "Of 139 random reactions that were searched again, with 2.5 times the effort and other random starts, 0 of 263 species and 2 of 32 saddles came out over 4 kJ/mol lower. The largest fall in a barrier was 41 kJ/mol (13%). The reaction enthalpies moved by a mean of 0.1 kJ/mol (0.04%). That leaves out 1 whose repeat hadn't ended.", "products_less_reactants": {"enthalpy_at_298_K_kJ_per_mol": {"ωB97M-V": 79.1, "PBE0-D3(BJ)": 93.0, "r²SCAN-D4": 85.0, "ωB97M(2)": 81.5, "CCSD(T)": 76.5}, "agreement": "The 5 values agree on its sign. They span 17 kJ/mol, or 21% of ωB97M-V's.", "its_parts_kJ_per_mol": {"ωB97M-V electronic energy": 88.8, "spin–orbit shift": 0.0, "PBE0-D3(BJ) zero-point energy": -13.6, "heating to 298 K": 3.9}, "PBE0-D3(BJ)_entropy_at_298_K_J_per_mol_K": 175, "ωB97M-V_Gibbs_energy_at_1_bar_kJ_per_mol": {"298 K": 27, "500 K": -9, "700 K": -45}, "D3(BJ)_dispersion's_part_of_PBE0's_value_kJ_per_mol": 16.0}, "barrier": {"path": "One step, in the reactant's spin, in which a hydrogen moves from the alkyl group's second carbon to the ligand's donor atom, whose bond to that group breaks. No other mechanism was searched, and one may be faster.", "search": "It's the lowest found in 56 tries with the learned potential OrbMol-v2, refined in PBE0-D3(BJ). Only the potential's own saddle, which lies close by, was followed downhill to both sides.", "check_against_measurements": "This kind of step is unchecked, as the check had no such case. A check on 9 measured activation energies (of β-hydride elimination from alkyls of B, Al and Ga, and of the decay of SiH4, Si2H6 and GeH4) missed its marks, as only 5 gave a saddle in PBE0. With ωB97M-V added for such saddles, 9 of the same cases give one, and ωB97M-V is off by a mean of 10 kJ/mol (6.3%), and most on Si2H6, whose saddle lies under its products. Its changes between like molecules are 83% off, and too few are clear for a verdict.", "from_the_separate_reactants_to_the_saddle_without_tunnelling": {"enthalpy_at_298_K_kJ_per_mol": {"ωB97M-V": 260.4, "PBE0-D3(BJ)": 245.7, "r²SCAN-D4": 235.2, "ωB97M(2)": 258.2, "CCSD(T)": 253.7}, "agreement": "The 5 values agree on its sign. They span 25 kJ/mol, or 10% of ωB97M-V's.", "its_parts_kJ_per_mol": {"ωB97M-V electronic energy": 275.4, "spin–orbit shift": 0.0, "PBE0-D3(BJ) zero-point energy": -14.6, "heating to 298 K": -0.4}, "PBE0-D3(BJ)_entropy_at_298_K_J_per_mol_K": -3, "ωB97M-V_Gibbs_energy_at_1_bar_kJ_per_mol": {"298 K": 261, "500 K": 262, "700 K": 263}, "D3(BJ)_dispersion's_part_of_PBE0's_value_kJ_per_mol": 0.7}, "saddle_in_PBE0-D3(BJ)": {"imaginary_wavenumber_cm⁻¹": 1185, "breaking": [{"bond": "C–H", "length_Å": 1.67, "order": 0.32}, {"bond": "N–C", "length_Å": 1.538, "order": 0.89}], "forming": [{"bond": "N–H", "length_Å": 1.164, "order": 0.55}], "moving_hydrogen's_intrinsic_charge_e": 0.27, "centre's_intrinsic_charge_e": 0.99, "atoms_Å": "In 0.000 0.000 0.000; C 1.140 3.681 1.546; C 1.531 2.731 0.467; N 1.138 1.401 1.133; C 2.272 0.830 1.878; H 0.635 2.127 1.891; H 1.953 4.151 2.092; H 0.361 4.393 1.283; H 2.590 2.681 0.200; H 0.947 2.825 -0.452; H 2.638 1.589 2.577; H 1.952 -0.045 2.445; H 3.084 0.540 1.211; C -0.893 -3.112 -0.438; C -1.487 -2.553 0.837; N -0.845 -1.337 1.263; C -1.151 -0.970 2.622; H -1.399 -4.033 -0.734; H -0.992 -2.412 -1.273; H 0.168 -3.334 -0.303; H -1.376 -3.302 1.635; H -2.575 -2.419 0.707; H -0.627 -0.056 2.912; H -2.225 -0.790 2.782; H -0.848 -1.761 3.323; C -2.696 -0.093 -1.886; C -1.420 -0.059 -2.700; N -0.301 0.460 -1.953; C 0.826 0.801 -2.788; H -3.527 -0.478 -2.479; H -2.956 0.909 -1.540; H -2.603 -0.740 -1.008; H -1.218 -1.061 -3.119; H -1.576 0.595 -3.570; H 1.637 1.225 -2.192; H 1.234 -0.059 -3.341; H 0.537 1.556 -3.532"}}, "rates": {"method": "Transition-state theory for this one path, with no tunnelling or recrossing. It's capped where the step or its reverse would outrun the collisions of hard spheres 5 Å across. It's the forward rate alone, in the high-pressure limit, so a small molecule at a reactor's pressure can be far slower, and a surface far faster. The rates aren't checked against measurements, and an error of 10 kJ/mol changes one 8-fold at 300 °C. The methods share their entropies, whose error can be tenfold too, and isn't in the spread.", "200 °C": {"log10_of_the_rate_per_s": {"ωB97M-V": -15.9, "PBE0-D3(BJ)": -14.3, "r²SCAN-D4": -13.1, "ωB97M(2)": -15.7, "CCSD(T)": -15.2}, "spread_across_methods_in_powers_of_ten": 2.8, "in_ωB97M-V": {"set_by": "the saddle", "ΔH_kJ_per_mol": 261, "log10_of_the_prefactor_of_exp(−ΔH/RT)_per_s": 12.8}}, "300 °C": {"log10_of_the_rate_per_s": {"ωB97M-V": -10.8, "PBE0-D3(BJ)": -9.5, "r²SCAN-D4": -8.5, "ωB97M(2)": -10.6, "CCSD(T)": -10.2}, "spread_across_methods_in_powers_of_ten": 2.3, "in_ωB97M-V": {"set_by": "the saddle", "ΔH_kJ_per_mol": 261, "log10_of_the_prefactor_of_exp(−ΔH/RT)_per_s": 12.9}}, "400 °C": {"log10_of_the_rate_per_s": {"ωB97M-V": -7.2, "PBE0-D3(BJ)": -6.1, "r²SCAN-D4": -5.3, "ωB97M(2)": -7.1, "CCSD(T)": -6.7}, "spread_across_methods_in_powers_of_ten": 2.0, "in_ωB97M-V": {"set_by": "the saddle", "ΔH_kJ_per_mol": 261, "log10_of_the_prefactor_of_exp(−ΔH/RT)_per_s": 13.0}}}, "species": [{"species": "In(NEtMe)3", "name": "tris(ethylmethylamido)indium", "formula": "C9H24InN3", "spin": "singlet", "starts_relaxed": {"by the learned potential": 48, "by DFT, until clearly higher": 2}, "in_PBE0-D3(BJ)": {"bonds_to_the_centre": [{"ligand": "NEtMe", "count": 3, "distances_Å": {"In–N": 2.034}, "bond_order": 0.88, "relaxed_force_constant_N_per_m": 250, "ligand's_intrinsic_charge_e": -0.34}], "angles_degrees": {"N–In–N": [109, 120, 131]}, "centre's_charge_e": {"intrinsic": 1.01, "Bader": 1.6}, "dipole_moment_D": 0.89, "highest_filled_level_eV": -5.5, "orbital_gap_eV": 4.99, "zero_point_energy_kJ_per_mol": 863.5, "entropy_at_298_K_J_per_mol_K": 602, "strongest_harmonic_infrared_bands_[cm⁻¹,km/mol]": [[1066, 176], [1261, 176], [2914, 344], [2949, 400], [2975, 297]], "atoms_Å": "In 0.000 0.000 0.000; C 0.794 3.248 -0.077; C 1.846 2.401 0.607; N 1.346 1.120 1.035; C 2.205 0.473 1.995; H -0.036 3.447 0.605; H 1.212 4.205 -0.395; H 0.389 2.753 -0.964; H 2.208 2.942 1.494; H 2.727 2.302 -0.054; H 2.314 1.084 2.903; H 1.795 -0.494 2.295; H 3.221 0.292 1.608; C -0.879 -3.130 -0.538; C -1.464 -2.597 0.752; N -0.782 -1.423 1.226; C -1.134 -1.072 2.578; H -1.409 -4.024 -0.870; H -0.951 -2.395 -1.346; H 0.174 -3.386 -0.404; H -1.386 -3.379 1.524; H -2.549 -2.426 0.620; H -0.589 -0.184 2.904; H -2.209 -0.863 2.703; H -0.885 -1.887 3.273; C -2.780 -0.047 -1.779; C -1.544 -0.040 -2.653; N -0.376 0.428 -1.954; C 0.736 0.691 -2.831; H -3.652 -0.390 -2.337; H -2.987 0.957 -1.402; H -2.662 -0.715 -0.920; H -1.398 -1.045 -3.091; H -1.720 0.627 -3.510; H 1.589 1.087 -2.273; H 1.085 -0.201 -3.375; H 0.466 1.441 -3.589"}}, {"species": "In(NHMe)(NEtMe)2", "name": "bis(ethylmethylamido)(methylamido)indium", "formula": "C7H20InN3", "spin": "singlet", "starts_relaxed": {"by the learned potential": 56, "by DFT, until clearly higher": 2}, "in_PBE0-D3(BJ)": {"bonds_to_the_centre": [{"ligand": "NHMe", "count": 1, "distances_Å": {"In–N": 2.014}, "bond_order": 0.93, "relaxed_force_constant_N_per_m": 249, "ligand's_intrinsic_charge_e": -0.35}, {"ligand": "NEtMe", "count": 1, "distances_Å": {"In–N": 2.021}, "bond_order": 0.88, "relaxed_force_constant_N_per_m": 274, "ligand's_intrinsic_charge_e": -0.33}, {"ligand": "NEtMe", "count": 1, "distances_Å": {"In–N": 2.045}, "bond_order": 0.82, "relaxed_force_constant_N_per_m": 235, "ligand's_intrinsic_charge_e": -0.36}], "angles_degrees": {"N–In–N": [113, 121, 126]}, "centre's_charge_e": {"intrinsic": 1.03, "Bader": 1.61}, "dipole_moment_D": 0.81, "highest_filled_level_eV": -5.64, "orbital_gap_eV": 5.07, "zero_point_energy_kJ_per_mol": 715.7, "entropy_at_298_K_J_per_mol_K": 558, "strongest_harmonic_infrared_bands_[cm⁻¹,km/mol]": [[1210, 112], [2909, 108], [2938, 238], [2955, 253], [2976, 211]], "atoms_Å": "In 0.000 0.000 0.000; C 0.088 2.895 0.995; N -0.246 1.522 1.296; H -0.612 3.590 1.473; H 0.016 3.067 -0.081; H 1.102 3.188 1.303; H -0.262 1.323 2.282; C -1.232 -1.471 2.628; C -0.992 -2.496 1.543; N -0.321 -1.957 0.390; C -0.019 -2.962 -0.595; H -0.286 -1.057 2.987; H -1.744 -1.920 3.480; H -1.854 -0.647 2.266; H -1.957 -2.946 1.253; H -0.393 -3.323 1.960; H 0.620 -3.753 -0.175; H -0.923 -3.456 -0.985; H 0.514 -2.534 -1.446; C -1.277 -0.522 -3.002; C 0.164 -0.061 -3.060; N 0.566 0.628 -1.862; C 1.816 1.328 -2.010; H -1.944 0.330 -2.860; H -1.564 -1.033 -3.923; H -1.442 -1.226 -2.180; H 0.817 -0.921 -3.297; H 0.277 0.631 -3.909; H 2.669 0.667 -2.238; H 1.757 2.061 -2.828; H 2.067 1.880 -1.100"}}, {"species": "C2H4", "name": "ethylene", "formula": "C2H4", "smiles": "C=C", "spin": "singlet"}], "run_times": ["search over shapes, conformers and spins, with the learned potential OrbMol-v2, 3 runs (6 to 37 atoms): 14 to 583 s each on 4 vCPUs (AMD EPYC).", "PBE0-D3(BJ) relaxations and vibrations, in the DFT code, 2 runs (31 to 37 atoms): 385 to 539 s each on 16 vCPUs (AMD EPYC).", "single points in four functionals, with PBE0's charges and bond orders, in the DFT code, 3 runs (31 to 37 atoms): 206 to 320 s each on 16 vCPUs (AMD EPYC).", "PBE0-D3(BJ) relaxations and vibrations, in the DFT code (6 atoms): 10 s on 4 vCPUs (AMD EPYC).", "single points in four functionals, with PBE0's charges and bond orders, in the DFT code (6 atoms): 17 s on 4 vCPUs (AMD EPYC).", "PBE0 single points without and with spin–orbit coupling, in the DFT code, 2 runs (37 atoms): 35 to 42 s each on 16 vCPUs (AMD EPYC).", "CCSD(T) in a triple-zeta basis, and MP2 in a quadruple-zeta one, in the DFT code, 3 runs (31 to 37 atoms): 53 to 69 s each on one H200.", "PBE0 single points without and with spin–orbit coupling, in the DFT code (31 atoms): 43 s on 8 vCPUs (AMD EPYC).", "PBE0 single points without and with spin–orbit coupling, in the DFT code (6 atoms): 3 s on 4 vCPUs (AMD EPYC).", "CCSD(T) in a triple-zeta basis, and MP2 in a quadruple-zeta one, in the DFT code (6 atoms): 5 s on 4 vCPUs (AMD EPYC).", "search for the saddle point, with the learned potential OrbMol-v2 (37 atoms): 2,130 s on 4 vCPUs (AMD EPYC).", "PBE0-D3(BJ) saddle search and vibrations, in the DFT code (37 atoms): 303 s on 16 vCPUs (AMD EPYC)."]}